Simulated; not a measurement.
{"formula": "La3CeO6", "space_group": "R-3", "property": "relaxed structure and formation energy", "method": {"name": "r²SCAN+U (U = 1 eV on Ce)", "program": "dft", "known_error": "On oxides and halides of Ce and uranium in our tests, it missed measured formation enthalpies by 0.04 eV per atom on average."}, "notes": ["A learned potential took the relaxation's first steps, and DFT finished it. No distortion of lower symmetry was looked for, except any that an order of spins or orbitals brings, so the crystal may be unstable against one.", "The hull is built from a list of measured and predicted phases of these elements, in the same method. Most of those were relaxed by a learned potential and then loosely by DFT, which in a few left the potential's cell as it was.", "The energies of the metals with a U, and of O₂, F₂ and Cl₂, each have a shift that is fitted to measured formation enthalpies.", "A label such as Ce1 counts that element's sites, in the structure's order.", "The formation energy is relative to double hcp La, Ce's fitted energy and O₂'s fitted energy.", "The electrons with a U may settle in several states, and this is the lowest that a search found in this cell. The moment on Ce is the spin alone, without the orbital moment, which opposes the spin and is usually larger.", "In our tests on UO₂, CeO₂ and CeF₃, the gap in r²SCAN+U was about 1 to 3 eV too narrow (against the measured gaps in Chen and Kaltsoyannis, J. Phys. Chem. C 126, 11426, 2022; Lukens et al., Chemical Science, 2023; and Itoh et al., Journal of Luminescence, 2009).", "r²SCAN+U can choose the wrong magnetic order, or give one to a crystal that really has none."], "caution": "Some of these results are doubtful; see the notes after them.", "structure": {"cell": {"a": 10.258, "c": 12.032}, "sites": [["La", "18f", 0.0369, 0.2653, 0.2112], ["Ce", "3a", 0, 0, 0], ["Ce", "3b", 0, 0, 0.5], ["O", "18f", 0.0279, 0.1867, 0.8703], ["O", "18f", 0.0293, 0.2195, 0.4052]], "relaxed_in": "r²SCAN+U (U = 1 eV on Ce)", "before_relaxation": {"source": "a calculated one from the Alexandria database", "space_group": "R-3", "cell": {"a": 10.266, "c": 12.052}, "sites": [["La", "18f", 0.0368, 0.2648, 0.2119], ["Ce", "3a", 0, 0, 0], ["Ce", "3b", 0, 0, 0.5], ["O", "18f", 0.028, 0.1863, 0.8724], ["O", "18f", 0.0312, 0.2194, 0.4058]]}}, "values": {"formation_energy_eV_per_atom": -3.761, "energy_above_hull_meV_per_atom": 17, "band_gap_eV": 0.81, "gap_is_direct": false, "least_direct_gap_eV": 0.83, "density_g_per_cm3": 5.93, "volume_Å3_per_atom": 18.28, "magnetic_order": "ferromagnetic", "kind_of_order_is_decided_in_this_method": false, "net_moment_μB_per_formula_unit": 1.0, "dimensions_of_bonding": 3, "is_polar": false, "nearest_neighbours_Å": {"Ce–O": 2.37, "La–O": 2.37}, "neighbours": {"La": "6 O at 2.37 to 2.53 Å", "Ce1": "6 O at 2.37 Å [CeO₆ octahedron, angles 81 to 99°]", "Ce2": "6 O at 2.41 Å [CeO₆ octahedron, angles 81 to 99°]", "O1": "1 Ce at 2.37 Å and 3 La (1 at 2.40, 1 at 2.46 and 1 at 2.49 Å)", "O2": "3 La (1 at 2.37, 1 at 2.50 and 1 at 2.53 Å) and 1 Ce at 2.41 Å"}, "shortest_distances_of_other_pairs_Å": {"La–Ce": 3.6, "La–La": 3.74}, "lowest_mixture_of_other_formulas": [{"formula": "La5Ce3O12", "space_group": "I2_12_12_1", "share_of_atoms": 0.667, "formation_energy_eV_per_atom": -3.781, "structure_is_by_analogy": true}, {"formula": "La2O3", "space_group": "P-3m1", "share_of_atoms": 0.333, "formation_energy_eV_per_atom": -3.771, "structure_is_from": "the Materials Project"}], "energy_above_that_mixture_meV_per_atom": 17}, "notes_on_the_results": {"notes": ["The lowest orders that were compared lie within 1 meV per magnetic atom of each other, so in this method the crystal would order only below about 10 K, if at all, unless other pairs of spins couple more strongly.", "Through its 6 O, La shares edges with 4 La and 2 Ce, and corners with 4 La (La–O–La 124 to 127°) and 2 Ce. Through its 6 O, each Ce shares edges with 6 La, and corners with 6 La.", "Another structure of this formula, one built by analogy in space group P1, lies 16 meV per atom below the crystal. That structure has a formation energy of −3.777 eV per atom and 18.2 Å³ per atom, and is listed with 40 atoms in its primitive cell. On its own mesh of k-points, that structure's gap is 0.9 eV in r²SCAN+U (a full calculation may find another magnetic order, and a gap that differs by about 1 eV).", "The relaxed crystal is itself among the listed phases, one from Alexandria.", "The magnetic order is undecided, since the lowest states are too close to rank with confidence.", "Occupations of the f shells' natural orbitals, out of 1 for each spin, with U = 1 eV on Ce: Ce1, majority 0.97, 0.04 × 2, 0.03, 0.01 × 3 and minority 0.03 × 2, 0.02, 0.01 × 3, 0.00; Ce2, majority 0.98, 0.05, 0.03 × 2, 0.01 × 3 and minority 0.04, 0.02 × 2, 0.01 × 3, 0.00.", "The band gap is indirect, from the zone-boundary point k = (0, 1, 0.5) to Γ. Both edges of the gap belong to the majority spin. The least direct gap within one spin lies at Γ. Here k is in the reciprocal axes of the conventional cell."]}, "run_times": {"relaxation_and_ground_state": ["The learned potential PET-MAD, first guess at the structure, which DFT may not use (20 atoms): 12 s on 4 vCPUs (Intel Xeon).", "r²SCAN+U single point, 5 runs (20 atoms): from 36 s (3×3×3 k-mesh, spin-polarised, light settings) to 89 s (32 k-points, spin-polarised) on 4 vCPUs (Intel Xeon), summing to 4.8 min.", "r²SCAN+U single point, 13 runs (spin-polarised): from 19 s (20 atoms, 54 k-points, light settings) to 6.8 min (40 atoms, 64 k-points) on 16 vCPUs (Intel Xeon), summing to 27 min.", "r²SCAN+U search for the lowest filling of the orbitals, 2 runs (20 atoms, 2×2×2 k-mesh, spin-polarised, light settings): 38 to 41 s each on 4 vCPUs (Intel Xeon).", "r²SCAN+U relaxation (20 atoms, 54 k-points, spin-polarised, 7 steps): 2.4 min on 16 vCPUs (Intel Xeon).", "r²SCAN+U single point with band energies, 2 runs (20 atoms, 128 k-points, spin-polarised): 45 s (bands at 7 k-points) and 2.5 min (bands at 75 k-points) on 16 vCPUs (Intel Xeon).", "Together these used 9.0 vCPU-hours."]}}